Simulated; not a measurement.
{"formula": "La2Pd4Ge3P", "space_group": "P-4m2", "property": "relaxed structure and formation energy", "method": {"name": "r²SCAN", "program": "dft", "known_error": "On alloys and other crystals with few anions or none in our tests, it missed measured formation enthalpies by 0.05 eV per atom and volumes by 1.5% on average. Its competing phases and elements may have used any of our builds. Put on one zero, their energies agreed within 0.13 meV per atom in nine of ten, but about one magnetic run in fifty ended in another state."}, "notes": ["A learned potential took the relaxation's first steps, and DFT finished it. No distortion of lower symmetry was looked for, except any that an order of spins or orbitals brings, so the crystal may be unstable against one.", "The hull is built from a list of measured and predicted phases of these elements, in the same method. Most of those were relaxed by a learned potential and then loosely by DFT, which in a few left the potential's cell as it was.", "In our tests the cohesive energies of 22 transition metals missed by 0.4 eV per atom on average, and a compound carries its elements' errors in proportion.", "The states at the Fermi level are averaged over about 0.1 eV.", "A label such as Pd1 counts that element's sites, in the structure's order.", "Our list of phases has no other structure of this formula, so none was compared."], "structure": {"cell": {"a": 4.412, "c": 9.864}, "sites": [["La", "2g", 0, 0.5, 0.2584], ["Pd", "1a", 0, 0, 0], ["Pd", "1b", 0.5, 0.5, 0], ["Pd", "2g", 0, 0.5, 0.6151], ["Ge", "1c", 0.5, 0.5, 0.5], ["Ge", "2g", 0, 0.5, 0.8708], ["P", "1d", 0, 0, 0.5]], "relaxed_in": "r²SCAN", "before_relaxation": {"source": "a calculated one from the Alexandria database", "space_group": "P-4m2", "cell": {"a": 4.437, "c": 9.897}, "sites": [["La", "2g", 0, 0.5, 0.2597], ["Pd", "1a", 0, 0, 0], ["Pd", "1b", 0.5, 0.5, 0], ["Pd", "2g", 0, 0.5, 0.6164], ["Ge", "1c", 0.5, 0.5, 0.5], ["Ge", "2g", 0, 0.5, 0.8709], ["P", "1d", 0, 0, 0.5]]}}, "values": {"formation_energy_eV_per_atom": -0.911, "energy_above_hull_meV_per_atom": 53, "cohesive_energy_eV_per_atom": 4.84, "band_gap_eV": 0.0, "states_at_fermi_level_per_eV_per_atom": 0.6, "unenhanced_sommerfeld_coefficient_mJ_per_K2_per_mol_of_atoms": 1.42, "density_g_per_cm3": 8.24, "volume_Å3_per_atom": 19.2, "magnetic_order": "none", "dimensions_of_bonding": 3, "is_polar": false, "nearest_neighbours_Å": {"Pd–Ge": 2.48, "Pd–P": 2.48, "La–Ge": 3.25}, "neighbours": {"La": "6 Ge (2 at 3.25 and 4 at 3.37 Å), 2 P at 3.25 Å and 9 Pd (4 at 3.36, 4 at 3.37 and 1 at 3.52 Å) [1 more Ge at 3.82 Å]", "Pd1 and Pd2": "4 Ge at 2.55 Å, 4 Pd at 3.12 Å and 4 La at 3.37 Å", "Pd3": "3 Ge (2 at 2.48 and 1 at 2.52 Å), 2 P at 2.48 Å and 5 La (4 at 3.36 and 1 at 3.52 Å)", "Ge1": "4 Pd at 2.48 Å and 4 La at 3.25 Å", "Ge2": "5 Pd (1 at 2.52 and 4 at 2.55 Å) and 4 La at 3.37 Å [1 more La at 3.82 Å]", "P": "4 Pd at 2.48 Å and 4 La at 3.25 Å [distorted PPd₄La₄ triangular dodecahedron]"}, "lowest_mixture_of_other_formulas": [{"formula": "LaPd2Ge2", "space_group": "I4/mmm", "share_of_atoms": 0.5, "formation_energy_eV_per_atom": -0.886, "structure_is_from": "the Materials Project"}, {"formula": "Pd2Ge", "space_group": "P-62m", "share_of_atoms": 0.3, "formation_energy_eV_per_atom": -0.522, "structure_is_from": "the Materials Project"}, {"formula": "LaP", "space_group": "Fm-3m", "share_of_atoms": 0.2, "formation_energy_eV_per_atom": -1.823, "structure_is_from": "the Materials Project"}], "energy_above_that_mixture_meV_per_atom": 53}, "notes_on_the_results": {"notes": ["The formation energy is relative to double hcp La, fcc Pd (ferromagnetic in r²SCAN, unlike the real metal; the moments lower that metal by about 10 meV per Pd atom), diamond Ge and black P (measured enthalpies usually start from red P or else from white P, which lies higher).", "No lower state came from starting with parallel or opposed spins."]}, "run_times": {"relaxation_and_ground_state": ["The learned potential PET-MAD, first guess at the structure, which DFT may not use (10 atoms): 10 s on 4 vCPUs (AMD EPYC).", "r²SCAN single point, 11 runs (10 atoms): from 12 s (196 k-points, light settings) to 32 s (192 k-points, spin-polarised, light settings) on 4 vCPUs (AMD EPYC), summing to 4.1 min.", "r²SCAN single point, 2 runs (20 atoms, spin-polarised, light settings): 14 s (98 k-points) and 19 s (96 k-points) on 16 vCPUs (AMD EPYC).", "r²SCAN relaxation (10 atoms, 196 k-points, 5 steps): 30 s on 4 vCPUs (AMD EPYC).", "r²SCAN single point with band energies (10 atoms, 256 k-points, bands at 126 k-points): 14 s on 16 vCPUs (AMD EPYC).", "Together these used 32 vCPU-minutes."]}}